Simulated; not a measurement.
{"material": "amorphous Si₂N₂O", "defect": "Zr in place of Si", "method": "These results are calculated by density functional theory, in the hybrid HSE06 unless a key names another functional. The film is modelled by 6 periodic cells, with no surface, which were chosen from 32 for a low energy, a wide gap and few dangling bonds. First the learned potential PET-MAD-S 1.6 quenched 1 from the melt at about 60 K/ps, with springs to keep hot anions from pairing; learned NEP potentials quenched 5 from the melt at about 4 K/ps and a chosen density, with springs against gas molecules, and the learned PET-MAD-S 1.6 annealed those. r²SCAN then aged each by keeping whichever of over 100 local disturbances lowered it, and r²SCAN+rVV10 relaxed it to zero stress. Plain r²SCAN then relaxed its atoms once more. Each site is a random Si atom of a cell. The film only relaxes about the defect, and isn't melted or annealed with it, so an impurity that was there during growth may be bonded otherwise. Our plane-wave PAW DFT code relaxed each charge at fixed volume and spin, first in r²SCAN (500 eV) from distorted starts and from the neighbouring charges' structures, and then in HSE06 (450 eV) from the best of those, at the k-point (¼, ¼, ¼), with Γ too for the band edges. Spin–orbit coupling and zero-point motion are left out. Charged cells have Kumagai and Oba's correction, and vertical levels that of Gake et al., both in our own code, with the film's dielectric constants from perturbation theory in r²SCAN, at Γ in one to three of its cells.", "known_error": "In our tests, mostly on vacancies, H and main-group guests in oxides and nitrides, a site's thermodynamic level in HSE06 moved by 0.05 eV in VASP at the same structures (root mean square), by 0.2 in a cell four times as large, and by 0.2 with 60% more starts, which moved a mean of six sites by 0.1. Most hardly moved, and a few by 1 eV or more. Those starts moved HSE06's vertical levels by 0.4 eV, and formation energies in both HSE06 and r²SCAN by 0.2, apart from two sites in Si₃N₄. Where we compared them, HSE06's gaps of such cells lay from about 1.5 eV under measured ones (SiO₂ and AlN) to about 1 over (Nb₂O₅), so whether a level near an edge is in a real film's gap isn't settled.", "check_against_measurements": "We found no measured level of an identified defect in an amorphous nitride. In HSE06, eleven vertical levels in amorphous oxides were 0.9 eV from measured absorption, photoemission and detrapping energies (root mean square), which misses our bar of 0.6, though an absorption also has the attraction that these leave out. The error in a change was 1.2 eV, against 2.1 for predicting none. HSE06's thermodynamic levels in two silicate glasses failed against redox potentials in melts: under 80% of pairs were in order, and changes were worse than predicting none. A melt compensates each charge and these cells don't, and the errors follow the defect's charge, by about 1 eV for each unit.", "definitions": "A level is the Fermi level at which two relaxed charges are equal in energy, whatever barrier lies between them. A vertical level keeps the atoms of its first charge, and has no attraction between electron and hole. Each method's edges are its own highest filled and lowest empty levels of the same cell with nothing added. They can be tail states, and they and the film's own traps can lie on the miscoordinated atoms that a fast quench leaves. U is the level at which a charge gains an electron less that at which it loses one. It is given only at sites where every carrier is on or beside the defect, and the spin on the Zr changes in both steps with no bond between anions made or broken, so its mean needn't be the difference of the mean levels. A carrier counts as spread if under about half of it lies in a sphere of 15 atoms' volume. So small a cell can't hold a shallow, hydrogen-like state. A state with no unpaired electron is spin-restricted. Each method has its own state of each charge, which is the lowest that it found, except that one with a spread carrier has to be 0.7 eV lower to count, and one with a carrier trapped elsewhere 0.5 eV. Charges that weren't tried can be lower, as the film itself can trap further carriers. A bond is any contact within 0.45 Å of the covalent radii's sum that no third atom bridges at over 80°. Formation energies have the Fermi level at the method's own valence edge, and exchange atoms with ω-Zr and Si. They leave out what the glass itself gained, where undoing the defect shows a gain. If the Zr held all the change, its formal valence would be the charge plus 4. An atom's spin or share is that in its Voronoi cell.", "charges_tried": ["+1", "0", "−1"], "site": "4 of 6", "place_angstrom": [0.45, 7.12, 0.78], "bonds_of_the_Si_that_was_there_in_r2scan": "N at 1.66, N at 1.68, N at 1.71, N at 1.75 Å", "the_host_cells_atoms_by_number_of_bonds_in_r2scan": {"N": {"2": 1, "3": 42, "4": 1}, "O": {"2": 21, "3": 1}, "Si": {"4": 43, "5": 1}}, "structure_before_relaxing_made_from_the_r2scan_host": {"lattice_angstrom": [[10.914, -0.054, 0.13], [-0.053, 10.966, 0.241], [0.13, 0.241, 10.804]], "positions_angstrom": {"N1": [7.07, 7.89, 7.65], "N2": [8.35, 8.56, 3.06], "N3": [9.15, 5.31, 3.82], "N4": [4.66, 2.95, 1.29], "N5": [0.16, 7.31, 9.92], "N6": [0.18, 7.77, 3.77], "N7": [9.4, 1.36, 2.13], "N8": [4.72, 7.59, 9.45], "N9": [7.15, 4.11, 5.3], "N10": [1.96, 6.48, 0.44], "N11": [10.13, 6.5, 1.86], "N12": [2.48, 6.41, 8.42], "N13": [0.32, 10.53, 9.38], "N14": [7.04, 9.57, 5.29], "N15": [10.69, 0.41, 7.08], "N16": [4.58, 2.88, 9.33], "N17": [0.65, 8.8, 1.21], "N18": [1.11, 5.06, 3.79], "N19": [4.57, 0.67, 7.57], "N20": [6.7, 1.43, 5.86], "N21": [6.26, 9.37, 9.93], "N22": [10.74, 10.15, 3.73], "N23": [9.74, 8.45, 8.15], "N24": [2.72, 9.41, 2.91], "N25": [6.81, 4.29, 10.28], "N26": [9.08, 0.67, 4.9], "N27": [0.22, 2.04, 4.36], "N28": [8.83, 8.58, 10.92], "N29": [4.14, 2.86, 6.56], "N30": [2.09, 1.67, 8.58], "N31": [4.63, 4.91, 4.65], "N32": [6.81, 4.12, 2.55], "N33": [9.22, 5.74, 6.67], "N34": [9.28, 2.9, 6.58], "N35": [4.42, 7.42, 1.33], "N36": [1.86, 0.17, 0.3], "N37": [9.03, 4.03, 0.93], "N38": [4.16, 11.0, 5.42], "N39": [3.83, 0.69, 2.48], "N40": [4.1, 5.25, 10.42], "N41": [7.07, 0.14, 3.15], "N42": [5.15, 9.08, 3.41], "N43": [2.75, 3.19, 3.56], "N44": [4.99, 5.14, 7.8], "O45": [4.12, 9.87, 0.55], "O46": [9.26, 8.27, 5.68], "O47": [2.71, 5.19, 6.16], "O48": [7.08, 1.91, 0.96], "O49": [8.5, 10.62, 9.13], "O50": [2.2, 10.32, 7.25], "O51": [0.53, 4.55, 7.42], "O52": [0.39, 3.21, 2.02], "O53": [0.66, 7.03, 6.59], "O54": [3.16, 6.91, 3.8], "O55": [2.4, 3.08, 10.89], "O56": [7.64, 10.5, 0.95], "O57": [7.62, 6.35, 1.67], "O58": [9.33, 3.99, 8.99], "O59": [6.92, 3.19, 7.84], "O60": [5.27, 2.46, 3.88], "O61": [7.24, 6.82, 5.12], "O62": [8.61, 6.26, 9.69], "O63": [4.64, 9.01, 7.33], "O64": [10.91, 2.27, 10.65], "O65": [2.31, 8.95, 9.78], "O66": [3.49, 5.1, 2.18], "Si67": [10.14, 1.57, 5.9], "Si68": [4.92, 8.69, 10.79], "Si69": [10.18, 0.81, 3.57], "Si70": [3.12, 10.66, 1.51], "Si71": [9.83, 4.28, 7.47], "Si72": [10.1, 2.67, 1.21], "Si73": [4.06, 10.4, 3.85], "Si74": [8.49, 4.71, 10.17], "Si75": [4.24, 4.56, 6.29], "Si76": [7.34, 8.14, 6.09], "Si77": [5.95, 3.99, 4.05], "Si78": [3.76, 2.05, 8.1], "Si79": [3.02, 5.13, 3.75], "Si80": [7.46, 0.29, 4.84], "Si81": [9.49, 7.61, 9.65], "Si82": [1.08, 3.31, 3.5], "Si83": [1.27, 9.93, 10.63], "Si84": [4.96, 1.43, 6.0], "Si85": [6.85, 9.4, 3.58], "Si86": [3.91, 3.59, 10.72], "Si87": [3.82, 10.33, 7.02], "Si88": [7.53, 2.85, 6.39], "Si89": [4.01, 2.37, 2.79], "Si90": [1.83, 7.37, 9.63], "Si91": [4.12, 6.09, 8.93], "Si92": [8.19, 5.49, 5.26], "Si93": [9.91, 10.19, 8.44], "Si94": [7.82, 0.76, 1.75], "Si95": [9.74, 8.76, 4.12], "Si96": [0.96, 9.08, 2.88], "Si97": [5.79, 8.5, 8.45], "Si98": [8.3, 4.97, 2.28], "Si99": [8.69, 7.56, 1.66], "Si100": [5.88, 3.93, 8.82], "Si101": [3.5, 6.02, 0.91], "Si102": [1.57, 5.78, 7.13], "Si103": [6.31, 3.32, 1.07], "Si104": [1.55, 1.88, 10.25], "Si105": [3.93, 7.98, 2.88], "Si106": [10.0, 7.32, 6.88], "Si107": [7.79, 9.88, 10.4], "Si108": [1.26, 0.34, 7.84], "Si109": [10.73, 6.05, 3.49], "Zr110": [0.45, 7.12, 0.78]}}, "gap_in_hse06_ev": 4.78, "gap_in_r2scan_ev": 3.81, "levels": [{"charges": "+1/0", "above_valence_edge_in_hse06_ev": 0.16, "below_conduction_edge_in_hse06_ev": 4.62, "above_valence_edge_in_r2scan_ev": -0.26, "notes_on_hse06": ["Here the spin changes on the atoms beside the Zr, and hardly on the Zr itself."]}, {"charges": "0/−1", "above_valence_edge_in_hse06_ev": 3.45, "below_conduction_edge_in_hse06_ev": 1.32, "above_valence_edge_in_r2scan_ev": 2.71}], "vertical_levels": [{"from_charge": "+1", "to_charge": "0", "above_valence_edge_in_hse06_ev": 1.22, "below_conduction_edge_in_hse06_ev": 3.56}, {"from_charge": "0", "to_charge": "−1", "above_valence_edge_in_hse06_ev": 4.62, "below_conduction_edge_in_hse06_ev": 0.16}, {"from_charge": "−1", "to_charge": "0", "above_valence_edge_in_hse06_ev": 1.7, "below_conduction_edge_in_hse06_ev": 3.08}], "states_in_hse06": [{"charge": "+1", "unpaired_electrons": 1, "carriers": "on or beside the defect", "lowest_of_the_charges_tried_at_fermi_levels": "below 0.16 eV", "formation_energy_in_r2scan_ev": 1.97, "correction_included_in_hse06_ev": 0.44, "bonds_of_the_added_Zr": "N at 1.99, N at 2.03, N at 2.05, N at 2.05, N at 2.69 Å", "atoms_with_most_spin": [{"atom": "N10", "spin": 0.45, "from_the_added_atom_angstrom": 2.0, "bonds": "Si at 1.68, Si at 1.73, Zr at 2.03 Å"}, {"atom": "N40", "spin": 0.36, "from_the_added_atom_angstrom": 4.2, "bonds": "Si at 1.71, Si at 1.74, Si at 1.77 Å"}], "other_minima": [{"uncorrected_energy_over_this_in_hse06_ev": -0.13, "unpaired_electrons": 1, "carriers": "some trapped elsewhere in the film"}], "unpaired_electrons_tried_in_either_method": [1], "starts": {"HSE06": 3, "r²SCAN": 14}, "largest_force_ev_per_angstrom": 0.029, "relaxed_positions_of_atoms_that_moved_over_0.15_angstrom": {"N3": [9.04, 5.25, 3.97], "N5": [0.24, 7.13, 10.01], "N6": [0.12, 7.73, 3.62], "N10": [2.37, 6.39, 0.16], "N11": [9.74, 6.26, 1.96], "N35": [4.56, 7.49, 1.37], "O57": [7.39, 6.37, 1.68], "Si92": [8.09, 5.49, 5.38], "Si99": [8.52, 7.53, 1.66], "Si101": [3.84, 6.04, 0.88], "Si109": [10.55, 5.98, 3.65], "Zr110": [0.65, 6.75, 1.17]}}, {"charge": "0", "unpaired_electrons": 0, "lowest_of_the_charges_tried_at_fermi_levels": "above 0.16 eV and below 3.45 eV", "formation_energy_in_r2scan_ev": 1.71, "bonds_of_the_added_Zr": "N at 1.95, N at 2.02, N at 2.04, N at 2.06, N at 2.62 Å", "unpaired_electrons_tried_in_either_method": [0], "starts": {"HSE06": 1, "r²SCAN": 8}, "largest_force_ev_per_angstrom": 0.027, "relaxed_positions_of_atoms_that_moved_over_0.15_angstrom": {"N3": [9.06, 5.21, 4.0], "N5": [0.24, 7.19, 9.98], "N6": [0.12, 7.72, 3.58], "N10": [2.33, 6.58, 0.28], "N11": [9.72, 6.22, 1.97], "N35": [4.62, 7.43, 1.37], "N40": [4.28, 5.2, 10.36], "O57": [7.37, 6.34, 1.7], "Si92": [8.11, 5.47, 5.38], "Si99": [8.5, 7.5, 1.67], "Si101": [3.78, 6.01, 0.84], "Si109": [10.56, 5.95, 3.63], "Zr110": [0.61, 6.88, 1.15]}}, {"charge": "−1", "unpaired_electrons": 1, "carriers": "on or beside the defect", "lowest_of_the_charges_tried_at_fermi_levels": "above 3.45 eV", "formation_energy_in_r2scan_ev": 4.42, "correction_included_in_hse06_ev": 0.07, "bonds_of_the_added_Zr": "N at 1.96, N at 2.00, N at 2.08, N at 2.11, N at 2.49, Si at 2.59 Å", "atoms_with_most_spin": [{"atom": "Si109", "spin": 0.34, "from_the_added_atom_angstrom": 2.6, "bonds": "N at 1.72, N at 1.75, N at 1.81, Zr at 2.59 Å"}, {"atom": "Zr110", "spin": 0.27}, {"atom": "N18", "spin": 0.13, "from_the_added_atom_angstrom": 3.6, "bonds": "Si at 1.72, Si at 1.76, Si at 1.90 Å"}], "unpaired_electrons_tried_in_either_method": [1], "starts": {"HSE06": 1, "r²SCAN": 8}, "largest_force_ev_per_angstrom": 0.013, "relaxed_positions_of_atoms_that_moved_over_0.15_angstrom": {"N6": [0.12, 7.67, 3.52], "N10": [2.17, 6.51, 0.34], "N11": [9.48, 6.34, 1.72], "N17": [0.61, 9.0, 1.23], "N18": [1.19, 4.93, 4.03], "N28": [8.69, 8.56, 10.84], "N40": [4.25, 5.22, 10.41], "O57": [7.15, 6.43, 1.77], "Si95": [9.67, 8.65, 4.02], "Si98": [8.29, 5.15, 2.23], "Si99": [8.31, 7.56, 1.58], "Si109": [10.79, 5.83, 3.59], "Zr110": [0.4, 6.94, 1.15]}}]}